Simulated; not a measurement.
{"series": "Ions by the loss of H from SbH₃₋ₙ(NHMe)ₙ, in the gas", "what_changes": "the number of H ligands that NHMe replaces, n", "about": "These values are gathered from the members' own records, and the series may have further members that aren't given here. A pair of members is compared in the methods that have both. The methods disagree on it if two put it in opposite orders, each by more than any stated margin, and it's otherwise too close to tell if one is within that margin. Signs are counted likewise. A percentage is null where the mean size is within the margin. Agreement between methods doesn't show that they're right.", "quantities": [{"quantity": "the threshold at 0 K of dissociative attachment, with the electron on what is lost, in eV", "methods_and_checks": ["A threshold is the least energy that an electron has to bring for the parts at rest, with no barrier or resonance calculated, and a negative one means that the step gives out energy. Single points in PySCF, in a triple-zeta basis with diffuse functions (quadruple zeta for CCSD(T)), on ωB97X-D3(BJ) structures, with a shared spin–orbit shift and, unless the value is vertical, zero-point energy. A member may never have been made. Each ion has the lowest form that any start reached. Other isomers weren't searched for, and may lie lower. Thresholds of attachment aren't checked against measurements."], "members": [{"member": "e⁻ + SbH3 → SbH2 + H⁻", "ωB97M-V": 2.01, "PBE0-D3(BJ)": 2.13, "r²SCAN-D4": 2.05, "B2GP-PLYP-D3(BJ)": 2.19, "CCSD(T)": 2.05}, {"member": "e⁻ + SbH2(NHMe) → SbH(NHMe) + H⁻", "ωB97M-V": 1.92, "PBE0-D3(BJ)": 2.01, "r²SCAN-D4": 1.91, "B2GP-PLYP-D3(BJ)": 2.1, "CCSD(T)": 1.99}, {"member": "e⁻ + SbH(NHMe)2 → Sb(NHMe)2 + H⁻", "ωB97M-V": 1.97, "PBE0-D3(BJ)": 2.06, "r²SCAN-D4": 1.96, "B2GP-PLYP-D3(BJ)": 2.15, "CCSD(T)": 2.04}], "agreement": {"margin": 0.05, "all methods": {"on_each_member's_sign": {"agree": 3, "disagree": 0}, "on_each_pair's_order": {"agree": 1, "disagree": 0, "too_close_to_tell": 2}}, "PBE0-D3(BJ) against ωB97M-V": {"on_each_member's_sign": {"agree": 3, "disagree": 0}, "on_each_pair's_order": {"agree": 1, "disagree": 0, "too_close_to_tell": 2}, "mean_difference": 0.1, "mean_absolute_difference_as_percent_of_the_mean_size": 5.1, "mean_absolute_difference_in_changes_between_members_as_percent_of_their_mean_size": 33.3}, "r²SCAN-D4 against ωB97M-V": {"on_each_member's_sign": {"agree": 3, "disagree": 0}, "on_each_pair's_order": {"agree": 1, "disagree": 0, "too_close_to_tell": 2}, "mean_difference": 0.00667, "mean_absolute_difference_as_percent_of_the_mean_size": 1.0, "mean_absolute_difference_in_changes_between_members_as_percent_of_their_mean_size": 55.6}, "B2GP-PLYP-D3(BJ) against ωB97M-V": {"on_each_member's_sign": {"agree": 3, "disagree": 0}, "on_each_pair's_order": {"agree": 1, "disagree": 0, "too_close_to_tell": 2}, "mean_difference": 0.18, "mean_absolute_difference_as_percent_of_the_mean_size": 9.2, "mean_absolute_difference_in_changes_between_members_as_percent_of_their_mean_size": 0.0}, "CCSD(T) against ωB97M-V": {"on_each_member's_sign": {"agree": 3, "disagree": 0}, "on_each_pair's_order": {"agree": 1, "disagree": 0, "too_close_to_tell": 2}, "mean_difference": 0.06, "mean_absolute_difference_as_percent_of_the_mean_size": 3.1, "mean_absolute_difference_in_changes_between_members_as_percent_of_their_mean_size": 33.3}}}, {"quantity": "the threshold at 0 K of dissociative ionisation, in eV", "methods_and_checks": ["A threshold is the least energy that an electron has to bring for the parts at rest, with no barrier or resonance calculated, and a negative one means that the step gives out energy. Single points in PySCF, in a triple-zeta basis with diffuse functions (quadruple zeta for CCSD(T)), on ωB97X-D3(BJ) structures, with a shared spin–orbit shift and, unless the value is vertical, zero-point energy. A member may never have been made. Each ion has the lowest form that any start reached. Other isomers weren't searched for, and may lie lower. The check that follows covers only the members that are marked as within it. On 16 measured thresholds of dissociative ionisation (of halomethanes, three hydrides and three carbonyls), ωB97M-V is off by a mean of 0.25 eV (2.1%), which passes the limit of 3% that was set beforehand, as do its trends."], "members": [{"member": "e⁻ + SbH3 → SbH2⁺ + H + 2 e⁻", "ωB97M-V": 11.41, "PBE0-D3(BJ)": 11.45, "r²SCAN-D4": 11.6, "B2GP-PLYP-D3(BJ)": 11.31, "CCSD(T)": 11.37}, {"member": "e⁻ + SbH2(NHMe) → SbH(NHMe)⁺ + H + 2 e⁻", "ωB97M-V": 9.66, "PBE0-D3(BJ)": 9.57, "r²SCAN-D4": 9.58, "B2GP-PLYP-D3(BJ)": 9.46, "CCSD(T)": 9.57}], "agreement": {"margin": 0.05, "all methods": {"on_each_member's_sign": {"agree": 2, "disagree": 0}, "on_each_pair's_order": {"agree": 1, "disagree": 0}}, "PBE0-D3(BJ) against ωB97M-V": {"on_each_member's_sign": {"agree": 2, "disagree": 0}, "on_each_pair's_order": {"agree": 1, "disagree": 0}, "mean_difference": -0.025, "mean_absolute_difference_as_percent_of_the_mean_size": 0.6, "mean_absolute_difference_in_changes_between_members_as_percent_of_their_mean_size": 7.4}, "r²SCAN-D4 against ωB97M-V": {"on_each_member's_sign": {"agree": 2, "disagree": 0}, "on_each_pair's_order": {"agree": 1, "disagree": 0}, "mean_difference": 0.055, "mean_absolute_difference_as_percent_of_the_mean_size": 1.3, "mean_absolute_difference_in_changes_between_members_as_percent_of_their_mean_size": 15.4}, "B2GP-PLYP-D3(BJ) against ωB97M-V": {"on_each_member's_sign": {"agree": 2, "disagree": 0}, "on_each_pair's_order": {"agree": 1, "disagree": 0}, "mean_difference": -0.15, "mean_absolute_difference_as_percent_of_the_mean_size": 1.4, "mean_absolute_difference_in_changes_between_members_as_percent_of_their_mean_size": 5.7}, "CCSD(T) against ωB97M-V": {"on_each_member's_sign": {"agree": 2, "disagree": 0}, "on_each_pair's_order": {"agree": 1, "disagree": 0}, "mean_difference": -0.065, "mean_absolute_difference_as_percent_of_the_mean_size": 0.6, "mean_absolute_difference_in_changes_between_members_as_percent_of_their_mean_size": 2.9}}}, {"quantity": "the threshold at 0 K of dissociative attachment, with the electron on what remains, in eV", "methods_and_checks": ["A threshold is the least energy that an electron has to bring for the parts at rest, with no barrier or resonance calculated, and a negative one means that the step gives out energy. Single points in PySCF, in a triple-zeta basis with diffuse functions (quadruple zeta for CCSD(T)), on ωB97X-D3(BJ) structures, with a shared spin–orbit shift and, unless the value is vertical, zero-point energy. A member may never have been made. Each ion has the lowest form that any start reached. Other isomers weren't searched for, and may lie lower. Thresholds of attachment aren't checked against measurements."], "members": [{"member": "e⁻ + SbH3 → SbH2⁻ + H", "ωB97M-V": 1.46, "PBE0-D3(BJ)": 1.41, "r²SCAN-D4": 1.45, "B2GP-PLYP-D3(BJ)": 1.46, "CCSD(T)": 1.44}, {"member": "e⁻ + SbH2(NHMe) → SbH(NHMe)⁻ + H", "ωB97M-V": 1.59, "PBE0-D3(BJ)": 1.55, "r²SCAN-D4": 1.59, "B2GP-PLYP-D3(BJ)": 1.58, "CCSD(T)": 1.57}], "agreement": {"margin": 0.05, "all methods": {"on_each_member's_sign": {"agree": 2, "disagree": 0}, "on_each_pair's_order": {"agree": 1, "disagree": 0}}, "PBE0-D3(BJ) against ωB97M-V": {"on_each_member's_sign": {"agree": 2, "disagree": 0}, "on_each_pair's_order": {"agree": 1, "disagree": 0}, "mean_difference": -0.045, "mean_absolute_difference_as_percent_of_the_mean_size": 3.0, "mean_absolute_difference_in_changes_between_members_as_percent_of_their_mean_size": 7.7}, "r²SCAN-D4 against ωB97M-V": {"on_each_member's_sign": {"agree": 2, "disagree": 0}, "on_each_pair's_order": {"agree": 1, "disagree": 0}, "mean_difference": -0.005, "mean_absolute_difference_as_percent_of_the_mean_size": 0.3, "mean_absolute_difference_in_changes_between_members_as_percent_of_their_mean_size": 7.7}, "B2GP-PLYP-D3(BJ) against ωB97M-V": {"on_each_member's_sign": {"agree": 2, "disagree": 0}, "on_each_pair's_order": {"agree": 1, "disagree": 0}, "mean_difference": -0.005, "mean_absolute_difference_as_percent_of_the_mean_size": 0.3, "mean_absolute_difference_in_changes_between_members_as_percent_of_their_mean_size": 7.7}, "CCSD(T) against ωB97M-V": {"on_each_member's_sign": {"agree": 2, "disagree": 0}, "on_each_pair's_order": {"agree": 1, "disagree": 0}, "mean_difference": -0.02, "mean_absolute_difference_as_percent_of_the_mean_size": 1.3, "mean_absolute_difference_in_changes_between_members_as_percent_of_their_mean_size": 0.0}}}]}